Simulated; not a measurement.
{"formula": "Mg3Rh2Sn2", "space_group": "R-3m", "property": "optical response and colour of a metal", "method": {"name": "r²SCAN", "program": "dft", "known_error": "In our tests on 21 metals, its reflectance near 633 nm missed the measured one by 4 percentage points in the median, but by 19 to 28 in copper, TiN and AuAl₂, and in an earlier test by 38 in VN."}, "notes": ["The spectrum is that of independent particles, without local fields or spin–orbit coupling. The free electrons' damping isn't calculated, but taken as 0.1 eV. The transitions between bands are smeared by 0.1 eV, and their lifetimes, which would smooth peaks and dips, are left out.", "A reflectance is a flat surface's at normal incidence, and the colour is that of its mirror reflection in daylight. They and ε are means over polarisations. The film is free-standing and has that mean ε, and the sunlight is AM1.5G. The sphere is far smaller than the wavelength, and a value for a range is a mean over photon energy.", "The lowest plasmon is taken as the first energy at which ε₁ rises through zero with an ε₂ under 2, or under 5 if that zero is sharp. The strongest peak of energy loss can lie far higher. Over 8 eV ε₁ often grazes zero, so the plasmon can be many eV wide, and another zero could have counted. Its energy hasn't been tested against measurement."], "values": {"unscreened_plasma_energy_of_free_electrons_eV": 5.47, "least_unscreened_plasma_energy_over_polarisations_eV": 2.05, "polarisation_of_plasmon_and_onset": "across c", "lowest_plasmon_eV": 14.39, "interband_onset_eV": null, "reflectance_percent": {"450 nm": 51, "550 nm": 50, "633 nm": 52, "650 nm": 53}, "permittivity_at_633_nm": {"ε1": 3.1, "ε2": 17}, "interband_ε2": {"0.5 eV": 20, "0.75 eV": 18, "1 eV": 17, "1.25 eV": 15, "1.5 eV": 11, "2 eV": 17, "3 eV": 9.6, "5 eV": 8.9}, "colour_CIELAB": {"L*": 76, "a*": 1, "b*": 0, "C*": 1}, "sunlight_absorbed_by_an_opaque_piece_percent": 41, "daylight_through_a_10_nm_film_percent": 27, "width_of_hyperbolic_range_eV": 0.54, "absorption_of_a_small_sphere_in_water_um2_per_um3": {"400 to 700 nm": 21, "700 to 1350 nm": 5.4}, "mean_interband_ε2_from_800_to_2500_nm": 16}, "structure": {"cell": {"a": 4.574, "c": 21.425}, "sites": [["Mg", "3a", 0, 0, 0], ["Mg", "6c", 0, 0, 0.1367], ["Rh", "6c", 0, 0, 0.264], ["Sn", "6c", 0, 0, 0.4005]], "relaxed_in": "r²SCAN", "starting_structure": "a calculated one from the Alexandria database"}, "ground_state": {"method": "r²SCAN", "program": "dft", "energy_above_hull_meV_per_atom": 6, "magnetic_order": "none"}, "notes_on_the_results": {"notes": ["The free electrons' plasma energy is 5.47 eV (6.5 across c and 2.0 along c). The plasmon is given for light polarised across c, where the crystal conducts best. That polarisation's ε₁ first rises through zero at 3.14 eV, but with an ε₂ of 8.7 that is too damped to count as a plasmon. The lowest zero that is sharp, or has little loss, is the plasmon at 14.39 eV.", "Up to 8 eV, the mean ε₂ of the transitions between bands has local peaks of 17 at 2.1 eV and 10 at 5.3 eV. For light polarised across c, the ε₂ of the transitions between bands is already over 1 at 0.3 eV, the lowest energy that is looked at, so no onset is given. A clear window, in which it stays under 1 just above the plasmon, is looked for only where the plasmon lies under 5 eV.", "At 633 nm, by axis, ε is −3.2 + 11i across c and 16 + 28i along c. Depending on the polarisation, it reflects 51% across c and 55% along c, a contrast of 4 points.", "The absorption of a small sphere of it in water has no strong, clear peak between 0.5 and 5 eV, but rises to 48 μm² per μm³ by 5 eV. The sphere's plasmon needs ε₁ near −3.5 and a small ε₂.", "From 1.02 eV to 1.56 eV the crystal is hyperbolic: ε₁ is negative for one polarisation and positive for another, and in both larger in size than ε₂. The loss matters least at 1.18 eV, where ε is −23 + 19i across c and 16 + 13i along c. Its lower end is set by the positive ε₁, and just beyond it ε is 14 + 14i along c. Its upper end is set by the negative ε₁, and just beyond it ε is −11 + 11i across c. The next widest such range is from 0.53 to 0.73 eV."]}, "run_times": {"this_property": ["r²SCAN single point with independent-particle optics (7 atoms, 500 k-points, 96 bands, k·p interpolation between the k-points): 74 s on 4 vCPUs (AMD EPYC)."]}}